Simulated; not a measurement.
{"formula": "Ni(VO)2(PO4)2·4H2O", "space_group": "I4/m", "property": "relaxed structure and formation energy", "method": {"name": "r²SCAN+U (U = 2.4 eV on Ni and 1 eV on V)", "program": "dft", "known_error": "On oxides and halides with a U in our tests, it missed measured formation enthalpies by 0.03 eV per atom and volumes by 1% on average. Its competing phases and elements may have used any of our builds. Put on one zero, their energies agreed within 0.13 meV per atom in nine of ten, but about one magnetic run in fifty ended in another state."}, "notes": ["A learned potential took the relaxation's first steps, and DFT finished it. No distortion of lower symmetry was looked for, except any that an order of spins or orbitals brings, so the crystal may be unstable against one.", "The hull is built from a list of measured and predicted phases of these elements, in the same method. Most of those were relaxed by a learned potential and then loosely by DFT, which in a few left the potential's cell as it was.", "The energies of the metals with a U, and of O₂, F₂ and Cl₂, each have a shift that is fitted to measured formation enthalpies.", "The formation energy leaves out zero-point energy, which matters with so much hydrogen.", "A label such as O1 counts that element's sites, in the structure's order.", "Our list of phases has no other structure of this formula, so none was compared.", "In our tests on oxides, the gap in r²SCAN with a U missed measured ones by 0.5 eV on average, and was about as often too wide as too narrow.", "r²SCAN+U can choose the wrong magnetic order, or give one to a crystal that really has none."], "caution": "Some of these results are doubtful; see the notes after them.", "values": {"formation_energy_eV_per_atom": -1.814, "energy_above_hull_meV_per_atom": 0, "band_gap_eV": 2.19, "gap_is_direct": false, "least_direct_gap_eV": 2.33, "density_g_per_cm3": 2.92, "volume_Å3_per_atom": 9.59, "magnetic_order": "ferromagnetic", "kind_of_order_is_decided_in_this_method": false, "net_moment_μB_per_formula_unit": 4.0, "dimensions_of_bonding": 3, "is_polar": false, "nearest_neighbours_Å": {"H–O": 0.98, "P–O": 1.54, "V–O": 1.6, "Ni–O": 2.05}, "neighbours": {"Ni": "6 O (4 at 2.05 and 2 at 2.06 Å) [NiO₆ octahedron]", "V": "5 O (1 at 1.60 and 4 at 1.98 Å) [VO₅ square pyramid]", "H": "1 O at 0.98 Å, facing 1 O at 1.80 Å (O–H···O 166°)", "P": "4 O at 1.54 Å", "O1": "1 V at 1.60 Å and 1 Ni at 2.06 Å (V–O–Ni 180°)", "O2": "2 H at 0.98 Å (108° apart) and 1 Ni at 2.05 Å", "O3": "1 P at 1.54 Å and 1 V at 1.98 Å (P–O–V 126°)"}, "shortest_distances_of_other_pairs_Å": {"Ni–V": 3.66}, "lowest_mixture_of_other_formulas": [{"formula": "VO(HPO4)·2H2O", "space_group": "P2_1/c", "share_of_atoms": 0.407, "formation_energy_eV_per_atom": -1.758, "structure_is_from": "the Materials Project"}, {"formula": "Ni3(PO4)2·8H2O", "space_group": "C2/m", "share_of_atoms": 0.322, "formation_energy_eV_per_atom": -1.436, "structure_is_from": "the Materials Project"}, {"formula": "Ni(VO)2(PO4)2", "space_group": "P2_1/c", "share_of_atoms": 0.163, "formation_energy_eV_per_atom": -2.372, "structure_is_from": "the Materials Project"}, {"formula": "V6O13", "space_group": "C2/m", "share_of_atoms": 0.055, "formation_energy_eV_per_atom": -2.405, "structure_is_from": "the Materials Project"}, {"formula": "VPO4·H2O", "space_group": "C2/c", "share_of_atoms": 0.052, "formation_energy_eV_per_atom": -2.11, "structure_is_by_analogy": true}], "energy_above_that_mixture_meV_per_atom": -6}, "structure": {"cell": {"a": 6.242, "c": 13.286}, "sites": [["Ni", "2a", 0, 0, 0], ["V", "4e", 0, 0, 0.2758], ["H", "16i", 0.1505, 0.3177, 0.4405], ["P", "4d", 0, 0.5, 0.25], ["O", "4e", 0, 0, 0.1551], ["O", "8h", 0.2005, 0.7407, 0], ["O", "16i", 0.0257, 0.3026, 0.3184]], "relaxed_in": "r²SCAN+U (U = 2.4 eV on Ni and 1 eV on V)", "before_relaxation": {"source": "a calculated one from the Materials Project", "space_group": "I4/m", "cell": {"a": 6.334, "c": 13.41}, "sites": [["Ni", "2a", 0, 0, 0], ["V", "4e", 0, 0, 0.2774], ["H", "16i", 0.1535, 0.3183, 0.4402], ["P", "4d", 0, 0.5, 0.25], ["O", "4e", 0, 0, 0.1549], ["O", "8h", 0.2004, 0.7428, 0], ["O", "16i", 0.0274, 0.3041, 0.3185]]}}, "notes_on_the_results": {"notes": ["Another state ties with parallel spins, which are shown by convention.", "Through its 6 O, Ni shares corners with 2 V. Through its 5 O, V shares corners with 1 Ni and 4 P. Through its 4 O, P shares corners with 4 V.", "The formation energy is relative to Ni's fitted energy, V's fitted energy, H₂ molecules, black P (measured enthalpies usually start from red P or else from white P, which lies higher) and O₂'s fitted energy.", "The relaxed crystal is itself among the listed phases, one from the Materials Project, and the Materials Project or the COD lists a sample in its space group.", "The magnetic order is undecided, since the lowest states are too close to rank with confidence.", "The gap depends on the order: in r²SCAN+U and on the same k-points, another state, with opposed spins and no net moment, has a gap that is 0.20 eV wider.", "Occupations of the d shells' natural orbitals, out of 1 for each spin, with U = 2.4 eV on Ni and 1 eV on V: Ni, majority 1.00 × 2, 0.99 × 2, 0.98 and minority 1.00, 0.99 × 2, 0.14, 0.11; V, majority 0.99, 0.36, 0.28 × 2, 0.24 and minority 0.28, 0.23, 0.22 × 2, 0.09.", "The electrons with a U may settle in several states, and this is the lowest that a search found in this cell.", "The band gap is indirect, from Γ to the zone-boundary point k = (0.5, 0.5, 0). Both edges of the gap belong to the majority spin. The least direct gap within one spin lies at a point near k = (0.38, 0.01, 0). Here k is in the reciprocal axes of the conventional cell."]}, "run_times": {"relaxation_and_ground_state": ["The learned potential PET-OMat, first guess at the structure, which DFT may not use (27 atoms): 9 s on 4 vCPUs (AMD EPYC).", "r²SCAN+U single point, 8 runs (27 atoms): from 10 s (32 k-points, light settings) to 18 s (3×3×3 k-mesh, spin-polarised, light settings) on 4 vCPUs (AMD EPYC), summing to 1.9 min.", "r²SCAN+U single point, 10 runs (spin-polarised): from 9 s (54 atoms, 16 k-points, light settings) to 25 s (54 atoms, 32 k-points, light settings) on 16 vCPUs (AMD EPYC), summing to 2.4 min.", "r²SCAN+U search for the lowest filling of the orbitals, 2 runs (27 atoms, 16 k-points, spin-polarised, light settings): 18 to 38 s each on 4 vCPUs (AMD EPYC).", "r²SCAN+U relaxation (27 atoms, 32 k-points, spin-polarised, 7 steps): 15 s on 16 vCPUs (AMD EPYC).", "r²SCAN+U single point with band energies, 2 runs (27 atoms, 144 k-points, spin-polarised): 14 s (bands at 27 k-points) and 16 s (bands at 49 k-points) on 16 vCPUs (AMD EPYC).", "Together these used 63 vCPU-minutes."]}}